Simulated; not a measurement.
{"formula": "BiCuTeO6", "space_group": "Pc", "property": "phonon spectrum", "method": {"name": "harmonic phonons by finite displacements in r²SCAN", "program": "Our DFT code for the forces and phonopy 4.13 for the interpolation, with our own scripts for the force constants and sums", "known_error": "In our tests of r²SCAN, 11 of 136 crystals with a measured structure had an imaginary mode, and in 7 crystals whose lowest mode was at 20i to 73i cm⁻¹, VASP's lay within 9 cm⁻¹ of it."}, "notes": ["The force constants are from frozen waves at 8 distinct wavevectors, on a superlattice that is at least 9 Å across.", "The electrons are smeared by 0.15 eV, which weakens any anomaly that comes from the Fermi surface.", "The zone's boundary is listed only where a wave doubles the cell.", "The k-points can move a metal's low modes far: in our tests a denser mesh raised one by half in one metal, and made a large imaginary one real in another.", "The spectrum is that of this magnetic state, and weak moments that the real metal lacks could hide an instability.", "The dispersion's lines are in the reciprocal axes of the conventional cell, and run from Γ up to the wave that doubles the primitive cell. A point with * is interpolated, which is least sure for the lowest branches, and can make a real mode imaginary. On a superlattice under 10 Å across, a low mode with * can be off by half or more, as one was in our test of HfVGe.", "A negative frequency is an imaginary one.", "Wavevectors q are in the reciprocal axes of the conventional cell.", "The vibrations are calculated without spin–orbit coupling, which can shift them with such heavy atoms.", "The remaining notes are on the crystal's structure and ground state.", "r²SCAN binds monovalent Cu in oxides too weakly against divalent Cu and the metal, by about 0.1 eV for each Cu atom in our test against measurement. So it makes Cu₂O unstable against CuO and Cu, though the real one is stable.", "Without a U, r²SCAN can turn an insulating oxide or halide with moments into a metal.", "r²SCAN can give a metal moments that are too large, or that the real one lacks, and can choose the wrong order."], "caution": "Some of these results are doubtful; see the notes after them.", "structure": {"cell": {"a": 4.823, "b": 4.824, "c": 10.575, "beta": 114.39}, "sites": [["Bi", "2a", 0, 0.2235, 0], ["Cu", "2a", 0.342, 0.2692, 0.3327], ["Te", "2a", 0.6585, 0.2712, 0.6655], ["O", "2a", 0.3272, 0.1029, 0.5012], ["O", "2a", 0.3728, 0.4473, 0.1739], ["O", "2a", 0.5987, 0.0654, 0.8116], ["O", "2a", 0.6883, 0.4628, 0.5114], ["O", "2a", 0.94, 0.0098, 0.1675], ["O", "2a", 0.9894, 0.4625, 0.8138]], "relaxed_in": "r²SCAN", "starting_structure": "a calculated one from the Alexandria database"}, "values": {"has_imaginary_modes": true, "most_imaginary_frequency_cm-1": -115, "most_imaginary_at": "q = (0, 1/2, 0)", "highest_frequency_cm-1": 689, "optical_frequencies_at_gamma_cm-1": [61, 63, 86, 99, 108, 118, 131, 132, 136, 151, 159, 177, 186, 189, 193, 215, 230, 232, 242, 242, 253, 254, 278, 294, 295, 341, 344, 349, 356, 360, 377, 398, 400, 408, 430, 438, 460, 468, 487, 519, 522, 524, 532, 541, 545, 585, 591, 641, 643, 677, 679], "frequencies_at_zone_boundary_cm-1": {"q = (0, 1/2, 0)": [-115, -25, 63, 78, 81, 87, 103, 106, 111, 117, 129, 135, 140, 149, 153, 164, 174, 197, 202, 218, 223, 242, 243, 249, 252, 254, 274, 292, 307, 316, 333, 351, 371, 377, 394, 397, 415, 420, 441, 442, 464, 473, 493, 498, 520, 530, 548, 554, 590, 597, 624, 627, 674, 676], "q = (1/2, 0, 1/2)": [-101, -101, 67, 67, 78, 78, 107, 107, 121, 121, 128, 128, 142, 142, 160, 160, 174, 174, 211, 211, 238, 238, 244, 244, 257, 257, 284, 284, 312, 312, 341, 341, 375, 375, 388, 388, 419, 419, 440, 440, 464, 464, 497, 497, 529, 529, 554, 554, 590, 590, 632, 632, 670, 670], "q = (1/2, 0, 0)": [-91, -44, 67, 74, 82, 90, 97, 111, 116, 120, 120, 135, 142, 142, 156, 165, 182, 182, 190, 220, 224, 226, 234, 245, 256, 267, 267, 289, 312, 315, 335, 337, 357, 372, 394, 400, 418, 429, 446, 448, 460, 464, 495, 496, 518, 535, 555, 557, 587, 592, 627, 637, 668, 670], "q = (0, 1/2, 1/2)": [-65, -65, 74, 74, 91, 91, 104, 104, 114, 114, 131, 131, 148, 148, 157, 157, 185, 185, 202, 202, 222, 222, 250, 250, 255, 255, 281, 281, 314, 314, 335, 335, 369, 369, 397, 397, 425, 425, 451, 451, 463, 463, 493, 493, 525, 525, 552, 552, 593, 593, 626, 626, 674, 674], "q = (0, 0, 1/2)": [40, 40, 46, 46, 94, 94, 102, 102, 115, 115, 132, 132, 146, 146, 175, 175, 189, 189, 225, 225, 239, 239, 248, 248, 265, 265, 294, 294, 337, 337, 351, 351, 362, 362, 406, 406, 419, 419, 448, 448, 481, 481, 518, 518, 530, 530, 544, 544, 589, 589, 642, 642, 678, 678], "q = (1/2, 1/2, 1/2)": [54, 54, 68, 68, 85, 85, 126, 126, 130, 130, 155, 155, 161, 161, 186, 186, 193, 193, 204, 204, 231, 231, 242, 242, 264, 264, 283, 283, 327, 327, 346, 346, 364, 364, 394, 394, 426, 426, 443, 443, 472, 472, 524, 524, 536, 536, 564, 564, 578, 578, 614, 614, 689, 689], "q = (1/2, 1/2, 0)": [55, 57, 70, 70, 96, 110, 115, 116, 134, 140, 152, 155, 160, 162, 166, 188, 189, 199, 205, 208, 227, 227, 240, 241, 267, 268, 282, 284, 321, 333, 340, 344, 356, 372, 393, 394, 416, 428, 451, 453, 469, 469, 524, 526, 534, 537, 561, 566, 576, 578, 613, 616, 689, 689]}, "dispersion_cm-1": {"(ζ, 0, 0)": {"ζ = 0": [0, 0, 0, 61, 63, 86, 99, 108, 118, 131, 132, 136, 151, 159, 177, 186, 189, 193, 215, 230, 232, 242, 242, 253, 254, 278, 294, 295, 341, 344, 349, 356, 360, 377, 398, 400, 408, 430, 438, 459, 468, 487, 519, 522, 524, 532, 541, 545, 585, 591, 641, 643, 677, 679], "ζ = 1/4*": [-5, 43, 66, 71, 75, 90, 101, 112, 113, 125, 134, 136, 141, 155, 162, 163, 187, 191, 215, 217, 227, 237, 239, 251, 254, 268, 286, 297, 305, 330, 339, 348, 364, 375, 391, 400, 413, 434, 440, 451, 463, 473, 506, 507, 520, 537, 551, 553, 586, 587, 636, 641, 673, 676], "ζ = 1/2": [-91, -44, 67, 74, 82, 90, 97, 111, 116, 120, 120, 135, 142, 142, 156, 165, 182, 182, 190, 220, 224, 226, 234, 245, 256, 267, 267, 289, 312, 315, 335, 337, 357, 372, 394, 400, 418, 429, 446, 448, 460, 464, 495, 496, 518, 535, 555, 557, 587, 592, 627, 637, 668, 670]}, "(0, ζ, 0)": {"ζ = 0": [0, 0, 0, 61, 63, 86, 99, 108, 118, 131, 132, 136, 151, 159, 177, 186, 189, 193, 215, 230, 232, 242, 242, 253, 254, 278, 294, 295, 341, 344, 349, 356, 360, 377, 398, 400, 408, 430, 438, 459, 468, 487, 519, 522, 524, 532, 541, 545, 585, 591, 641, 643, 677, 679], "ζ = 1/4*": [-34, 43, 54, 69, 77, 91, 103, 108, 120, 126, 131, 134, 142, 150, 158, 175, 180, 204, 208, 222, 225, 244, 246, 247, 258, 266, 287, 295, 304, 334, 344, 349, 373, 376, 391, 401, 412, 416, 447, 453, 459, 479, 502, 511, 522, 535, 544, 553, 585, 592, 633, 637, 675, 679], "ζ = 1/2": [-115, -25, 63, 78, 81, 87, 103, 106, 111, 117, 129, 135, 140, 149, 153, 164, 174, 197, 202, 218, 223, 242, 243, 249, 252, 254, 274, 292, 307, 316, 333, 351, 371, 377, 394, 397, 415, 420, 441, 442, 464, 473, 493, 498, 520, 530, 548, 554, 590, 597, 624, 627, 674, 676]}, "(0, 0, ζ)": {"ζ = 0": [0, 0, 0, 61, 63, 86, 99, 108, 118, 131, 132, 136, 151, 159, 177, 186, 189, 193, 215, 230, 232, 242, 242, 253, 254, 278, 294, 295, 341, 344, 349, 356, 360, 377, 398, 400, 408, 430, 438, 459, 468, 487, 519, 522, 524, 532, 541, 545, 585, 591, 641, 643, 677, 679], "ζ = 1/4*": [22, 23, 52, 57, 58, 91, 102, 108, 114, 124, 136, 138, 147, 149, 176, 183, 188, 190, 219, 229, 235, 242, 244, 251, 257, 274, 294, 295, 340, 341, 349, 352, 361, 369, 402, 406, 410, 426, 441, 456, 473, 486, 519, 519, 528, 531, 542, 545, 586, 590, 641, 643, 677, 678], "ζ = 1/2": [40, 40, 46, 46, 94, 94, 102, 102, 115, 115, 132, 132, 146, 146, 175, 175, 189, 189, 225, 225, 239, 239, 248, 248, 265, 265, 294, 294, 337, 337, 351, 351, 362, 362, 406, 406, 419, 419, 448, 448, 481, 481, 518, 518, 530, 530, 544, 544, 589, 589, 642, 642, 678, 678]}}, "density_of_states": {"bin_width_cm-1": 40, "percent_of_modes": [1, 6, 8, 10, 7, 7, 8, 6, 5, 6, 5, 7, 4, 7, 4, 3, 3, 1], "percent_imaginary": 0.9}, "mean_frequency_cm-1": null, "zero_point_energy_meV_per_atom": null, "vibrational_entropy_J_per_K_mol_atoms": null, "isochoric_heat_capacity_J_per_K_mol_atoms": null}, "ground_state": {"method": "r²SCAN", "program": "our DFT code", "energy_above_hull_meV_per_atom": 99, "magnetic_order": "antiferromagnetic"}, "notes_on_the_results": {"notes": ["The imaginary modes weren't calculated again with more k-points, although too few can make one where the bands are steep.", "There are imaginary modes at 4 of the 8 wavevectors that were calculated. The lowest calculated mode is 115i cm⁻¹ at q = (0, 1/2, 0). It has 80% of its kinetic energy on O and 12% on Cu. O moves furthest. So in r²SCAN the crystal would distort at 0 K, but that functional can invent such a mode in a magnetic metal. In our test it gave a stable ferromagnet (hcp Co) a mode of about 250i cm⁻¹ in two codes, where PBEsol has a real one at 266 cm⁻¹.", "The sums over the modes don't count as values, since they need every mode to be real. With every imaginary mode, which is 0.9% of all, taken as a real one of the same size, the sums over the zone give a mean frequency of 317 cm⁻¹, a zero-point energy of 58.9 meV per atom, and at 298 K an entropy of 22.7 and a heat capacity of 20.0 J/(K·mol of atoms). The lowest gap in the spectrum runs from 597 to 613 cm⁻¹.", "It's calculated as a metal, without LO–TO splitting, so if the real crystal has a gap, the top of each band of modes may be too low.", "The forces are those of its calculated antiferromagnetic order at 0 K.", "The remaining notes are on the crystal's structure and ground state.", "The crystal's relaxation began in space group P4_2nm with 18 atoms in the primitive cell, and didn't keep that symmetry."]}, "run_times": {"this_property": ["Our DFT code, r²SCAN single point, 244 runs (spin-polarised): from 55 s (36 atoms, 96 k-points) to 9.5 min (72 atoms, 48 k-points) on 16 vCPUs, summing to 16 h.", "phonopy, phonon spectrum and thermal properties from given force constants (18 atoms): 2 s on 4 vCPUs (AMD EPYC).", "phonopy, phonon density of states from given force constants (18 atoms): 2 s on 4 vCPUs (AMD EPYC).", "phonopy, phonon dispersion from given force constants (18 atoms): 1 s on 4 vCPUs (AMD EPYC).", "Together these used 259 vCPU-hours."]}}